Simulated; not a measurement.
{"formula": "RhCu4Zn5", "space_group": "P4/mmm", "property": "electric field gradients and quadrupole couplings", "method": {"name": "r²SCAN", "program": "dft", "known_error": "In our tests on 74 crystals, 83 quadrupole couplings of various elements lay typically 10% from the measured ones, and within 25% four times in five, though small ones can be far off."}, "notes": ["The gradients are for atoms at rest. Vzz is the tensor's principal value of largest size. A coupling is the size of eQVzz/h, for the isotope's tabulated quadrupole moment Q (Stone, IAEA, INDC(NDS)-0833, 2021). A site's number counts its element's sites in the structure's order."], "caution": "Some of these results are doubtful; see the notes after them.", "values": {"sites": {"Rh": {"Vzz_1e21_V_per_m2": 2.23, "asymmetry": 0.0}, "Cu1": {"Vzz_1e21_V_per_m2": -1.89, "asymmetry": 0.0, "Vzz_axis": "along c (towards a neighbouring Cu)", "isotope": "63Cu", "quadrupole_coupling_size_MHz": 10.1, "highest_NQR_line_MHz": 5.03}, "Cu2": {"Vzz_1e21_V_per_m2": -0.51, "asymmetry": 0.0, "Vzz_axis": "along c (towards a neighbouring Cu)", "isotope": "63Cu", "quadrupole_coupling_size_MHz": 2.72, "highest_NQR_line_MHz": 1.36}, "Zn1": {"Vzz_1e21_V_per_m2": -0.79, "asymmetry": 0.0, "isotope": "67Zn", "quadrupole_coupling_size_MHz": 2.32, "highest_NQR_line_MHz": 0.696}, "Zn2": {"Vzz_1e21_V_per_m2": 0.35, "asymmetry": 0.0, "isotope": "67Zn", "quadrupole_coupling_size_MHz": 1.03, "highest_NQR_line_MHz": 0.308}, "Zn3": {"Vzz_1e21_V_per_m2": null}}}, "structure": {"cell": {"a": 2.979, "c": 14.23}, "sites": [["Rh", "1a", 0, 0, 0], ["Cu", "2g", 0, 0, 0.2033], ["Cu", "2g", 0, 0, 0.4006], ["Zn", "1d", 0.5, 0.5, 0.5], ["Zn", "2h", 0.5, 0.5, 0.1035], ["Zn", "2h", 0.5, 0.5, 0.3029]], "relaxed_in": "r²SCAN", "starting_structure": "a calculated one from the Alexandria database"}, "ground_state": {"method": "r²SCAN", "program": "dft", "energy_above_hull_meV_per_atom": 25, "magnetic_order": "none"}, "notes_on_the_results": {"notes": ["In 10²¹ V/m², Vzz comes out as −0.27 (asymmetry 0.00) at Zn3. That isn't given as a value, since it changes much with the k-points.", "At Cu2, a coarser mesh of k-points changes the gradient by 10%.", "By Löwdin's projections, Cu1's d orbitals hold 9.82 electrons, and dxy + dx²−y² − (dxz + dyz)/2 − dz² is 0.00, with z along the axis of Vzz; Cu2's d orbitals hold 9.83 electrons, and dxy + dx²−y² − (dxz + dyz)/2 − dz² is 0.00, with z along the axis of Vzz. These counts move charge from anions to cations, so they compare only between sites with like neighbours, and to about 0.03 electron. A positive imbalance makes Vzz more positive, but uneven p orbitals, which aren't counted, often outweigh it.", "At Rh, Zn1 and Zn2, a coarser mesh of k-points may change the gradient by up to a quarter, or by 0.04 × 10²¹ V/m² where it is small."]}, "run_times": {"this_property": ["r²SCAN single point with electric field gradients (10 atoms, 2,888 k-points): 24 s on 16 vCPUs (AMD EPYC).", "r²SCAN single point with electric field gradients (10 atoms, 1,452 k-points): 40 s on 4 vCPUs (AMD EPYC).", "r²SCAN single point (10 atoms, 676 k-points): 34 s on 4 vCPUs (AMD EPYC).", "Together these used 11 vCPU-minutes."]}}